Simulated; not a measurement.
{"formula": "Ca3Pd", "space_group": "Cmcm", "property": "orbital make-up of the electronic states", "method": {"name": "r²SCAN, with Löwdin's projections of the states", "program": "our DFT code", "known_error": "In our tests on 61 crystals, our DFT code and VASP agreed within 0.05 eV on a centre and 1 point on a share nine times in ten, but another choice of orbitals often changes a share by 10 to 60% of itself, and typically moves a centre by 0.1 eV, or by 0.3 for an early metal's d and 0.7 for a metal's p."}, "notes": ["Our DFT code projects the states on free atoms' orbitals, made orthogonal by Löwdin's method, and our own script averages over energy, so counts and shares are approximate.", "A shell's centre is the mean energy of the middle 80% of its filled states, over all its element's atoms, and its marks are the means around their 10% and 90% points. Its count includes its share of the bonds, so a formally empty shell has one too.", "Energies are from the Fermi level, and states are counted down to −12 eV. A shell may have gaps between its marks, so its centre is a mean and needn't be a level. Weight in a distant band can pull a mark far out, and the centre too.", "Densities of states are of both spins, and are converged to about 5%, except beside narrow peaks and in dips. Those at the Fermi level are averaged over about 0.1 eV, so beside a steep edge they take in its tail.", "The empty d shell of Ca is projected on for the shares, and not for the counts.", "The d shell of Ca is wide enough to take in part of the neighbours' states, so its weight at the Fermi level can be too high."], "caution": "Some of these results are doubtful; see the notes after them.", "values": {"filled_shells": {"Pd 4d": {"electrons_per_atom": 9.7, "centre_eV": -3.04, "lower_mark_eV": -3.3, "upper_mark_eV": -2.8}}, "states_at_the_fermi_level_per_eV_per_atom": 0.54, "mean_states_per_eV_per_atom_in_ranges_from_the_fermi_level": {"−1.5 to 0 eV": 0.5, "−0.3 to 0 eV": 0.48, "0 to 0.3 eV": 0.77, "0 to 1.5 eV": 1.04}, "shares_at_the_fermi_level_percent": {"Ca 3d": 56, "Pd 4d": 3, "the rest": 42}, "states_at_the_fermi_level_per_eV_per_atom_of_its_element": {"Ca 3d": 0.4, "Pd 4d": 0.062}}, "structure": {"cell": {"a": 4.058, "b": 12.953, "c": 9.639}, "sites": [["Ca", "4c", 0, 0.0812, 0.25], ["Ca", "8f", 0, 0.3528, 0.0676], ["Pd", "4c", 0, 0.7459, 0.25]], "relaxed_in": "r²SCAN", "starting_structure": "a calculated one from the Alexandria database"}, "ground_state": {"method": "r²SCAN", "program": "our DFT code", "energy_above_hull_meV_per_atom": 7, "magnetic_order": "none"}, "notes_on_the_results": {"notes": ["Within 1.5 eV of the Fermi level the density of states, per eV and atom and averaged over about 0.1 eV, is highest (1.31) at +1.20 eV. Within 1.5 eV of the Fermi level it is lowest (0.37) at −0.85 eV.", "The rest of the states lies in shells that aren't named, such as most elements' outer s, or in no orbital, as between the atoms. At the Fermi level it is so large that the named shells are a poor description. Most metals' empty p shells aren't projected on, so their neighbours' counts and shares take in part of that weight.", "The remaining notes are on the crystal's structure and ground state.", "Another structure of this formula, one from the Materials Project in space group Pnma, lies 7 meV per atom below the crystal."]}, "run_times": {"this_property": ["Our DFT code, r²SCAN single point with density of states, 2 runs (8 atoms, 324 k-points, 2,023-point k-mesh for the density of states): 27 to 30 s each on 16 vCPUs (AMD EPYC).", "Of these, the runs added for the analysis of the shells (methods run: r²SCAN) used 7.2 vCPU-minutes.", "Of these, the runs added for the analysis of the Fermi level (methods run: r²SCAN) used 8.0 vCPU-minutes.", "A calculation may also rest on runs that weren't added for it."]}}